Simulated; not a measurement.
{"formula": "NaFe3(CO3)4", "space_group": "R32", "property": "Bader charges", "method": {"name": "r²SCAN+U (U = 2.5 eV on Fe), with Bader's analysis of the density", "program": "our DFT code", "known_error": "In our tests on over 100 crystals, our DFT code's and VASP's mean charges of an element differed by 0.01 e in the median, and by about 0.3 e at most, in perchlorates, where our DFT code's match a calculation with all the electrons."}, "notes": ["A Bader charge is not an oxidation state: in a salt it's usually smaller, and in an alloy it also counts how the atoms share the space.", "Our own script averages the atoms' charges, and gives any maximum of the density on a bond between two like atoms of a non-metal or metalloid to those atoms.", "Electrons between the atoms, as in an electride, count as an atom's unless the density has a maximum there.", "The remaining notes are on the crystal's structure and ground state.", "r²SCAN+U can choose the wrong magnetic order, or give one to a crystal that really has none."], "caution": "The crystal's structure or ground state is in some doubt; see the notes after the results.", "structure": {"cell": {"a": 9.534, "c": 7.857}, "sites": [["Na", "3a", 0, 0, 0], ["Fe", "9d", 0.5407, 0, 0], ["C", "3b", 0, 0, 0.5], ["C", "9e", 0.4566, 0, 0.5], ["O", "9e", 0.5932, 0, 0.5], ["O", "9e", 0.8655, 0, 0.5], ["O", "18f", 0.0071, 0.206, 0.1879]], "relaxed_in": "r²SCAN+U (U = 2.5 eV on Fe)", "starting_structure": "a calculated one from the Alexandria database"}, "values": {"mean_charges_e": {"Na": 0.9, "Fe": 1.75, "C": 2.4, "O": -1.31}, "mean_basin_volumes_Å3": {"Na": 8.4, "Fe": 8.9, "C": 2.9, "O": 13.3}}, "ground_state": {"method": "r²SCAN+U", "program": "our DFT code", "energy_above_hull_meV_per_atom": 29, "magnetic_order": "antiferromagnetic", "kind_of_order_is_decided_in_this_method": false}, "notes_on_the_results": {"notes": ["The remaining notes are on the crystal's structure and ground state.", "The magnetic order is undecided, since the lowest states are too close to rank with confidence.", "The ground state's Fermi level lies about 0.2 eV above a gap of about 1.1 eV, with 4 electrons between them for every 40 atoms, and less than 0.1 eV below a gap of about 2.1 eV, with 2 holes between them for every 40 atoms. A functional without exact exchange, or a high symmetry, can spread out a carrier that the real crystal traps.", "The crystal comes out as a metal with its U, which suits insulators: a U favours moments, and an order of charges or orbitals that would open a gap can be missed."]}, "run_times": {"this_property": ["Our DFT code, r²SCAN+U single point with Bader charges (40 atoms, 256 k-points, spin-polarised): 5.4 min on 16 vCPUs (Intel Xeon)."]}}